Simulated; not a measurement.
{"material": "P6/mmm ScB₂(10-11) on R32 Ni₃S₂(10-11)", "family": "joints between two conductors", "design": {"substrate": "Ni3S2", "film": "ScB2", "fit": 1}, "method": "One abrupt interface between two stoichiometric slabs in vacuum, at 0 K, with the film strained to the substrate. Indices are on the axes of each space group's standard setting. Each crystal was relaxed beforehand in r²SCAN+rVV10 in VASP. The learned potential PET-MAD ranked its faces and endings, and with D3 chose the arrangement, and but for magnetic metals and some other magnets set the film's thinning and inner displacements and each slab's far face, which DFT holds as they are. r²SCAN+rVV10 in our DFT code (PAW, 480 eV, dipole correction) relaxed up to 6 Å on each side of the interface, and the same atoms of each slab alone, for up to three pairs of endings. The values are those of the pair with the highest work of separation less the cost of its two cuts, which is the potential's less what the bare slabs gain in DFT.", "check_against_measurements": {"summary": "The works were compared with published values for 30 pairs. The 6 pairs of solid elements, whose values rest on estimated surface energies, were 0.27 J/m² off (root mean square), but the 24 of a metal on a carbide, nitride or boride, mostly measured as liquid drops and then raised by 28% (the median by which the solid metals' calculated surface energies exceed their liquids' measured surface tensions), were 1.3 J/m² too high on average, and their differences hardly beat predicting none (1.15 against 1.26 J/m²). The work functions of 41 faces, nearly all of elements, were 0.31 eV off, and 0.11 eV too low on average. Works between other compounds, and the distance, are unchecked. About a fifth of the library was added after this comparison: most of its magnets, ordered alloys and semimetals, every crystal of over 24 atoms, and those with Pr, Nd or a noble gas.", "properties": {"work of separation": {"bar": "missed, with an error in a change of 1.18 J/m², against a bar of 0.45 and 1.44 for predicting no change", "least_change_taken_as_resolved": "1.45 J/m²"}, "contact potential": {"bar": "missed, with an error in a change of 0.41 eV, against a bar of 0.30 and 0.82 for predicting no change", "least_change_taken_as_resolved": "0.45 eV"}}}, "warnings": ["Nothing tests how far the two crystals would react in time, or whether this interface could be grown. Other faces, endings or oxygen contents can give very different values."], "caution": "Some of these results are doubtful; see the notes after them.", "substrate": {"formula": "Ni3S2", "space_group": "R32", "lattice_lengths_A": [5.659, 5.659, 7.032], "face": "(10-11)", "cells_in_the_ending": 1, "outer_planes_before_relaxing": "NiS, Ni at 1.0 Å, NiS at 2.0 Å", "on_the_relaxed_bare_face": "each element's outermost atom lies at a depth of 0.0 Å for S and 0.1 Å for Ni", "bare_work_function_eV": 4.7}, "film": {"formula": "ScB2", "space_group": "P6/mmm", "lattice_lengths_A": [3.143, 3.143, 3.53], "face": "(10-11)", "cells_in_the_ending": 1, "outer_planes_before_relaxing": "B, Sc at 0.4 Å, B at 0.7 Å, B at 2.2 Å", "on_the_relaxed_bare_face": "each element's outermost atom lies at a depth of 0.0 Å for B and 0.1 Å for Sc", "note": "The lattice lengths are the unstrained crystal's, and the bare levels the strained film's.", "bare_work_function_eV": 3.78}, "fit": "6 cells of ScB₂(10-11) on 5 of Ni₃S₂(10-11), with [10-1-2] along [2-31-1], in 80.9 Å² and 183 atoms; the film is strained by +0.5% and −4.3% in the plane and +0.4% along its normal", "values": {"work_of_separation_J_per_m2": 2.43, "shortest_distance_across_A": 1.93, "contact_potential_eV": -0.92}, "standard_errors": {}, "definitions": {"work_of_separation_J_per_m2": "The energy to part the interface into two relaxed slabs, with the film still strained.", "shortest_distance_across_A": "The shortest distance between an atom of the substrate and one of the film.", "contact_potential_eV": "The film's work function less the substrate's, on the bare faces that join."}, "search": ["the learned potential PET-MAD, with D3's dispersion, relaxed 32 placings, and has a work of separation of 2.81 J/m² for this one", "Ni₃S₂ ends, before relaxing and in one cell of its face, in NiS, Ni at 1.0 Å, NiS at 2.0 Å", "ScB₂ ends, before relaxing and in one cell of its face, in B, Sc at 0.4 Å, B at 0.7 Å, B at 2.2 Å"], "other_endings": [], "bonding": "shortest distance across 1.93 Å (B–S, the film's atom first); contacts within 1.17 times their covalent radii and 0.7 Å of both atoms' shortest: B–S 3.7 per nm² at 1.93–2.15 Å, B–Ni 11.1 per nm² at 2.06–2.41 Å, Sc–S 7.4 per nm² at 2.51–3.11 Å, Sc–Ni 7.4 per nm² at 2.64–3.09 Å", "structure": {"cell_A": [[-8.004, 4.021, 0.0], [-4.099, -8.042, 0.0], [0.0, 0.0, 38.4]], "symbols": "Ni S Ni S Ni Ni S Ni S Ni Ni S Ni S Ni Ni S Ni S Ni Ni S Ni S Ni Ni S Ni S Ni Ni S Ni S Ni Ni S Ni S Ni Ni S Ni S Ni Ni S Ni S Ni Ni S Ni S Ni Ni S Ni S Ni Ni S Ni S Ni Ni S Ni S Ni Ni S Ni S Ni B Sc B B Sc B B Sc B B Sc B B Sc B B Sc B B Sc B B Sc B B Sc B B Sc B B Sc B B Sc B B Sc B B Sc B B Sc B B Sc B B Sc B B Sc B B Sc B B Sc B B Sc B B Sc B B Sc B B Sc B B Sc B B Sc B B Sc B B Sc B B Sc B B Sc B B Sc B B Sc B B Sc B B Sc B B Sc B B Sc B", "substrate_atoms": 75, "positions_from_the_learned_potential_A": [[-5.07, -3.8, 7.73], [-7.07, -2.97, 7.6], [-6.98, -0.95, 8.59], [-4.96, -0.92, 9.62], [-7.96, -2.91, 9.69], [-5.03, -3.98, 11.62], [-7.02, -2.98, 11.67], [-6.99, -0.99, 12.65], [-5.0, -0.96, 13.65], [-8.05, -2.98, 13.68], [-5.11, -4.05, 15.62], [-7.13, -3.13, 15.69], [-7.06, -1.03, 16.66], [-5.12, -1.22, 17.66], [-3.83, -3.13, 17.72], [-5.03, 0.22, 7.73], [-7.03, 1.05, 7.6], [-6.94, 3.07, 8.59], [-9.02, -4.94, 9.62], [-7.92, 1.11, 9.69], [-4.99, 0.04, 11.62], [-6.98, 1.04, 11.67], [-6.95, 3.03, 12.65], [-9.05, -5.0, 13.63], [-7.99, 1.05, 13.67], [-5.04, 0.03, 15.73], [-7.03, 1.02, 15.66], [-7.12, 2.92, 16.84], [-9.22, -5.09, 17.83], [-4.43, 0.84, 18.16], [-9.05, 0.22, 7.73], [-3.05, -2.97, 7.6], [-2.96, -0.95, 8.59], [-0.94, -0.92, 9.62], [-3.94, -2.91, 9.69], [-9.01, 0.04, 11.62], [-2.99, -2.98, 11.67], [-2.97, -0.99, 12.65], [-0.97, -0.97, 13.62], [-4.04, -2.96, 13.66], [-9.04, 0.12, 15.67], [-3.06, -2.98, 15.63], [-3.03, -0.92, 16.86], [-1.13, -0.78, 17.83], [-9.24, 1.02, 18.21], [-1.01, 0.22, 7.73], [-3.01, 1.05, 7.6], [-7.02, -4.97, 8.59], [-5.0, -4.94, 9.62], [-3.9, 1.11, 9.69], [-0.97, 0.04, 11.62], [-2.95, 1.04, 11.67], [-7.03, -5.01, 12.65], [-5.04, -5.0, 13.62], [-4.0, 1.04, 13.67], [-1.05, 0.02, 15.58], [-3.04, 0.96, 15.65], [-7.17, -5.2, 16.77], [-5.11, -5.05, 17.57], [-4.13, -6.94, 17.66], [-9.09, -3.8, 7.73], [-11.09, -2.97, 7.6], [-3.0, -4.97, 8.59], [-8.98, -0.92, 9.62], [-3.98, -6.93, 9.69], [-9.05, -3.98, 11.62], [-11.04, -2.98, 11.67], [-3.01, -5.01, 12.65], [-9.0, -0.95, 13.63], [-4.05, -7.0, 13.65], [-9.14, -4.09, 15.65], [-11.1, -3.12, 15.64], [-3.04, -5.1, 16.51], [-9.09, -1.11, 17.46], [-8.04, -3.05, 17.74], [-1.18, -1.1, 30.8], [-8.15, 0.72, 30.71], [-2.38, -2.18, 30.32], [-3.42, -1.65, 28.85], [-0.96, -1.2, 28.44], [-7.9, 0.6, 28.15], [-8.87, 1.09, 26.68], [-3.12, -1.8, 26.33], [-8.68, 2.67, 25.98], [-1.67, -0.85, 24.53], [-8.6, 0.95, 24.17], [-2.84, -1.94, 23.82], [-7.14, 1.89, 22.38], [-1.39, -0.99, 22.04], [-8.3, 0.8, 21.65], [-9.32, 1.29, 20.27], [-6.85, 1.76, 19.76], [-1.05, -1.15, 19.68], [-2.54, -3.78, 30.8], [-9.52, -1.96, 30.71], [-3.74, -4.86, 30.32], [-4.79, -4.33, 28.85], [-2.33, -3.88, 28.44], [-9.26, -2.09, 28.15], [-10.24, -1.59, 26.68], [-4.49, -4.48, 26.33], [-10.04, -0.01, 25.98], [-3.04, -3.53, 24.53], [-9.96, -1.73, 24.18], [-4.21, -4.62, 23.83], [-8.51, -0.78, 22.38], [-2.76, -3.66, 22.03], [-9.68, -1.87, 21.67], [-10.71, -1.37, 20.25], [-8.24, -0.94, 19.82], [-2.54, -3.79, 19.58], [-5.86, -0.43, 30.8], [-4.83, -2.63, 30.71], [-7.06, -1.51, 30.32], [-8.11, -0.98, 28.85], [-5.65, -0.53, 28.44], [-4.58, -2.76, 28.15], [-5.55, -2.26, 26.68], [-7.81, -1.13, 26.33], [-5.36, -0.68, 25.98], [-6.36, -0.18, 24.53], [-5.28, -2.39, 24.18], [-7.52, -1.27, 23.82], [-3.82, -1.44, 22.38], [-6.07, -0.31, 21.99], [-5.0, -2.53, 21.68], [-6.02, -2.05, 20.28], [-3.55, -1.56, 19.83], [-5.71, -0.49, 19.53], [-3.91, -6.46, 30.8], [-6.79, 3.41, 30.71], [-1.01, 0.5, 30.32], [-2.06, 1.03, 28.85], [-3.7, -6.56, 28.44], [-6.53, 3.28, 28.15], [-7.51, 3.77, 26.68], [-1.75, 0.88, 26.33], [-11.41, -2.69, 25.98], [-4.4, -6.21, 24.53], [-7.23, 3.63, 24.18], [-1.47, 0.74, 23.82], [-9.87, -3.46, 22.39], [-4.13, -6.35, 22.04], [-6.93, 3.47, 21.69], [-7.9, 3.96, 20.33], [-9.62, -3.57, 19.84], [-3.78, -6.55, 19.66], [-7.23, -3.11, 30.8], [-6.2, -5.31, 30.71], [-8.43, -4.19, 30.32], [-9.47, -3.66, 28.85], [-7.02, -3.21, 28.44], [-5.94, -5.44, 28.15], [-6.92, -4.94, 26.68], [-9.17, -3.81, 26.33], [-6.72, -3.36, 25.98], [-7.72, -2.86, 24.53], [-6.64, -5.08, 24.18], [-8.89, -3.95, 23.82], [-5.19, -4.12, 22.4], [-7.44, -2.99, 22.06], [-6.36, -5.23, 21.68], [-7.34, -4.71, 20.29], [-4.95, -4.23, 19.91], [-7.17, -3.14, 19.64], [-4.5, 2.25, 30.8], [-3.47, 0.05, 30.71], [-5.69, 1.17, 30.32], [-6.74, 1.7, 28.85], [-4.28, 2.15, 28.44], [-3.21, -0.07, 28.15], [-4.19, 0.42, 26.68], [-6.44, 1.55, 26.33], [-3.99, 2.0, 25.98], [-4.99, 2.5, 24.53], [-3.91, 0.28, 24.17], [-6.16, 1.4, 23.81], [-6.55, -6.81, 22.37], [-4.72, 2.36, 22.04], [-3.6, 0.15, 21.65], [-4.59, 0.64, 20.24], [-6.22, -6.91, 19.68], [-8.45, -5.82, 19.67]], "relaxed_positions_A": [[-5.07, -3.8, 7.73], [-7.07, -2.97, 7.6], [-6.98, -0.95, 8.59], [-4.96, -0.92, 9.62], [-7.96, -2.91, 9.69], [-5.03, -3.98, 11.62], [-7.02, -2.98, 11.67], [-6.99, -0.99, 12.65], [-5.0, -0.96, 13.65], [-8.06, -2.98, 13.69], [-5.09, -4.0, 15.59], [-7.12, -3.1, 15.69], [-7.06, -1.02, 16.68], [-5.13, -1.17, 17.66], [-3.83, -3.14, 17.73], [-5.03, 0.22, 7.73], [-7.03, 1.05, 7.6], [-6.94, 3.07, 8.59], [-9.02, -4.94, 9.62], [-7.92, 1.11, 9.69], [-4.99, 0.04, 11.62], [-6.98, 1.04, 11.67], [-6.95, 3.03, 12.65], [-9.05, -5.0, 13.63], [-7.98, 1.05, 13.66], [-5.05, 0.04, 15.74], [-7.04, 1.03, 15.66], [-7.12, 2.93, 16.86], [-9.22, -5.08, 17.8], [-4.35, 0.88, 18.13], [-9.05, 0.22, 7.73], [-3.05, -2.97, 7.6], [-2.96, -0.95, 8.59], [-0.94, -0.92, 9.62], [-3.94, -2.91, 9.69], [-9.01, 0.04, 11.62], [-2.99, -2.98, 11.67], [-2.97, -0.99, 12.65], [-0.97, -0.98, 13.62], [-4.03, -2.96, 13.65], [-9.05, 0.13, 15.66], [-3.05, -2.96, 15.62], [-3.04, -0.95, 16.86], [-1.12, -0.76, 17.81], [-9.27, 1.03, 18.19], [-1.01, 0.22, 7.73], [-3.01, 1.05, 7.6], [-7.02, -4.97, 8.59], [-5.0, -4.94, 9.62], [-3.9, 1.11, 9.69], [-0.97, 0.04, 11.62], [-2.95, 1.04, 11.67], [-7.03, -5.01, 12.65], [-5.03, -5.0, 13.62], [-3.99, 1.03, 13.68], [-1.06, 0.01, 15.61], [-3.06, 0.98, 15.68], [-7.16, -5.17, 16.77], [-5.09, -5.02, 17.51], [-4.12, -6.91, 17.7], [-9.09, -3.8, 7.73], [-11.09, -2.97, 7.6], [-3.0, -4.97, 8.59], [-8.98, -0.92, 9.62], [-3.98, -6.93, 9.69], [-9.05, -3.98, 11.62], [-11.04, -2.98, 11.67], [-3.01, -5.01, 12.65], [-9.0, -0.96, 13.63], [-4.06, -7.01, 13.66], [-9.14, -4.08, 15.67], [-11.12, -3.11, 15.65], [-3.03, -5.09, 16.51], [-9.09, -1.1, 17.46], [-8.04, -3.03, 17.75], [-1.13, -1.1, 30.83], [-8.11, 0.72, 30.74], [-2.33, -2.18, 30.35], [-3.38, -1.65, 28.88], [-0.92, -1.2, 28.47], [-7.85, 0.6, 28.18], [-8.83, 1.09, 26.71], [-3.07, -1.8, 26.36], [-8.63, 2.67, 26.01], [-1.62, -0.85, 24.56], [-8.56, 0.95, 24.18], [-2.8, -1.94, 23.85], [-7.12, 1.9, 22.4], [-1.37, -0.98, 22.04], [-8.29, 0.81, 21.68], [-9.31, 1.3, 20.28], [-6.85, 1.79, 19.71], [-1.05, -1.13, 19.71], [-2.5, -3.78, 30.83], [-9.47, -1.96, 30.74], [-3.7, -4.86, 30.35], [-4.74, -4.33, 28.88], [-2.29, -3.88, 28.47], [-9.22, -2.09, 28.18], [-10.19, -1.59, 26.71], [-4.44, -4.48, 26.36], [-10.0, -0.01, 26.01], [-2.99, -3.53, 24.56], [-9.93, -1.73, 24.19], [-4.17, -4.62, 23.86], [-8.49, -0.77, 22.41], [-2.73, -3.66, 22.06], [-9.65, -1.86, 21.69], [-10.7, -1.34, 20.3], [-8.21, -0.95, 19.8], [-2.54, -3.76, 19.61], [-5.82, -0.43, 30.83], [-4.79, -2.63, 30.74], [-7.02, -1.51, 30.35], [-8.06, -0.98, 28.88], [-5.6, -0.53, 28.47], [-4.53, -2.76, 28.18], [-5.51, -2.26, 26.71], [-7.76, -1.13, 26.36], [-5.31, -0.68, 26.01], [-6.31, -0.18, 24.56], [-5.24, -2.39, 24.19], [-7.49, -1.26, 23.85], [-3.8, -1.43, 22.4], [-6.05, -0.3, 21.99], [-4.97, -2.53, 21.69], [-5.99, -2.05, 20.3], [-3.55, -1.54, 19.81], [-5.74, -0.46, 19.57], [-3.86, -6.46, 30.83], [-6.74, 3.4, 30.74], [-0.96, 0.5, 30.35], [-2.01, 1.03, 28.88], [-3.65, -6.56, 28.47], [-6.48, 3.28, 28.18], [-7.46, 3.77, 26.71], [-1.71, 0.88, 26.36], [-11.36, -2.69, 26.01], [-4.36, -6.21, 24.56], [-7.19, 3.63, 24.2], [-1.44, 0.74, 23.85], [-9.85, -3.45, 22.41], [-4.11, -6.34, 22.07], [-6.9, 3.48, 21.7], [-7.89, 3.98, 20.35], [-9.62, -3.54, 19.85], [-3.77, -6.52, 19.7], [-7.18, -3.11, 30.83], [-6.16, -5.31, 30.74], [-8.38, -4.19, 30.35], [-9.43, -3.66, 28.88], [-6.97, -3.21, 28.47], [-5.9, -5.44, 28.18], [-6.88, -4.95, 26.71], [-9.13, -3.81, 26.36], [-6.68, -3.36, 26.01], [-7.68, -2.86, 24.56], [-6.61, -5.08, 24.2], [-8.85, -3.95, 23.85], [-5.17, -4.11, 22.43], [-7.43, -2.99, 22.08], [-6.33, -5.22, 21.7], [-7.33, -4.7, 20.32], [-4.94, -4.24, 19.91], [-7.15, -3.13, 19.66], [-4.45, 2.25, 30.83], [-3.42, 0.05, 30.74], [-5.65, 1.17, 30.35], [-6.7, 1.7, 28.88], [-4.24, 2.15, 28.47], [-3.17, -0.08, 28.18], [-4.14, 0.42, 26.71], [-6.39, 1.55, 26.36], [-3.95, 2.0, 26.01], [-4.94, 2.5, 24.56], [-3.87, 0.28, 24.19], [-6.12, 1.4, 23.84], [-6.53, -6.8, 22.41], [-4.69, 2.38, 22.04], [-3.58, 0.16, 21.67], [-4.59, 0.67, 20.24], [-6.21, -6.91, 19.72], [-8.44, -5.79, 19.67]], "largest_force_eV_per_A": 0.015}, "notes_on_the_results": {"warnings": ["The joined cell has rearranged, moving an atom of Ni in Ni₃S₂ by 1.3 Å, and another search could end elsewhere."]}, "run_times": ["structure search with the learned potential PET-MAD and D3 (183 atoms): 325 s on 16 vCPUs (AMD EPYC).", "r²SCAN+rVV10 relaxation of a slab in our DFT code, 3 runs (75 to 183 atoms): 37 to 531 s each on 16 vCPUs (AMD EPYC, Intel Xeon).", "r²SCAN+rVV10 single point of a slab in our DFT code, 3 runs (75 to 183 atoms): 68 to 361 s each on 16 vCPUs (AMD EPYC, Intel Xeon)."]}